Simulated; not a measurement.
{"formula": "C12H24N2O6S2V", "space_group": "P1", "property": "electric field gradients and quadrupole couplings", "method": {"name": "r²SCAN+rVV10", "program": "dft", "known_error": "In our tests on 74 crystals, none a known magnet or with a U, 83 quadrupole couplings lay typically 10% from the measured ones, but small ones can be far off, and in four salts with nearly degenerate d orbitals Fe's Mössbauer splittings were mostly 1.6 to 3 times too large."}, "notes": ["The gradients are for atoms at rest. Vzz is the tensor's principal value of largest size. A coupling is the size of eQVzz/h, for the isotope's tabulated quadrupole moment Q (Stone, IAEA, INDC(NDS)-0833, 2021). A site's number counts its element's sites in the structure's order.", "The gradients are those of the magnetic state, whose order, uneven filling of the orbitals or slight distortion can give a site a gradient or an asymmetry that the structure's symmetry forbids. Where it makes a site's atoms differ, the largest is given. An NQR line leaves out the hyperfine field of that order, which would split it.", "Our tests had no ²H, and no ¹⁴N in a molecule. Where water or a CH₃, NH₃ or NH₄ group turns, a measured coupling is an average, and can be far smaller.", "The remaining notes are on the crystal's structure and ground state.", "Without a U, the gap in r²SCAN+rVV10 of a compound with moments on an open d shell can be several times too narrow.", "r²SCAN+rVV10 can choose the wrong magnetic order, or give one to a crystal that really has none."], "caution": "Some of these results are doubtful; see the notes after them.", "values": {"sites": {"N1": {"Vzz_1e21_V_per_m2": -6.75, "asymmetry": 0.42, "isotope": "14N", "quadrupole_coupling_size_MHz": 3.34, "highest_NQR_line_MHz": 2.85}, "N2": {"Vzz_1e21_V_per_m2": -8.73, "asymmetry": 0.22, "isotope": "14N", "quadrupole_coupling_size_MHz": 4.32, "highest_NQR_line_MHz": 3.47}, "H1": {"Vzz_1e21_V_per_m2": 2.71, "asymmetry": 0.04, "isotope": "2H", "quadrupole_coupling_size_MHz": 0.187, "highest_NQR_line_MHz": 0.142}, "H2": {"Vzz_1e21_V_per_m2": 2.67, "asymmetry": 0.05, "isotope": "2H", "quadrupole_coupling_size_MHz": 0.184, "highest_NQR_line_MHz": 0.14}, "H3": {"Vzz_1e21_V_per_m2": 3.0, "asymmetry": 0.13, "isotope": "2H", "quadrupole_coupling_size_MHz": 0.207, "highest_NQR_line_MHz": 0.162}, "H4": {"Vzz_1e21_V_per_m2": 2.74, "asymmetry": 0.03, "isotope": "2H", "quadrupole_coupling_size_MHz": 0.189, "highest_NQR_line_MHz": 0.143}, "H5": {"Vzz_1e21_V_per_m2": 2.59, "asymmetry": 0.05, "isotope": "2H", "quadrupole_coupling_size_MHz": 0.179, "highest_NQR_line_MHz": 0.137}, "H6": {"Vzz_1e21_V_per_m2": 2.62, "asymmetry": 0.05, "isotope": "2H", "quadrupole_coupling_size_MHz": 0.181, "highest_NQR_line_MHz": 0.138}, "H7": {"Vzz_1e21_V_per_m2": 2.67, "asymmetry": 0.05, "isotope": "2H", "quadrupole_coupling_size_MHz": 0.184, "highest_NQR_line_MHz": 0.14}, "H8": {"Vzz_1e21_V_per_m2": 2.48, "asymmetry": 0.08, "isotope": "2H", "quadrupole_coupling_size_MHz": 0.171, "highest_NQR_line_MHz": 0.132}, "H9": {"Vzz_1e21_V_per_m2": 2.76, "asymmetry": 0.04, "isotope": "2H", "quadrupole_coupling_size_MHz": 0.191, "highest_NQR_line_MHz": 0.145}, "H10": {"Vzz_1e21_V_per_m2": 2.77, "asymmetry": 0.03, "isotope": "2H", "quadrupole_coupling_size_MHz": 0.192, "highest_NQR_line_MHz": 0.145}, "H11": {"Vzz_1e21_V_per_m2": 2.8, "asymmetry": 0.04, "isotope": "2H", "quadrupole_coupling_size_MHz": 0.193, "highest_NQR_line_MHz": 0.147}, "H12": {"Vzz_1e21_V_per_m2": 2.83, "asymmetry": 0.03, "isotope": "2H", "quadrupole_coupling_size_MHz": 0.195, "highest_NQR_line_MHz": 0.148}, "H13": {"Vzz_1e21_V_per_m2": 2.25, "asymmetry": 0.17, "isotope": "2H", "quadrupole_coupling_size_MHz": 0.156, "highest_NQR_line_MHz": 0.124}, "H14": {"Vzz_1e21_V_per_m2": 2.79, "asymmetry": 0.03, "isotope": "2H", "quadrupole_coupling_size_MHz": 0.193, "highest_NQR_line_MHz": 0.146}, "H15": {"Vzz_1e21_V_per_m2": 2.69, "asymmetry": 0.03, "isotope": "2H", "quadrupole_coupling_size_MHz": 0.186, "highest_NQR_line_MHz": 0.141}, "H16": {"Vzz_1e21_V_per_m2": 2.89, "asymmetry": 0.12, "isotope": "2H", "quadrupole_coupling_size_MHz": 0.2, "highest_NQR_line_MHz": 0.156}, "H17": {"Vzz_1e21_V_per_m2": 2.71, "asymmetry": 0.05, "isotope": "2H", "quadrupole_coupling_size_MHz": 0.187, "highest_NQR_line_MHz": 0.143}, "H18": {"Vzz_1e21_V_per_m2": 2.65, "asymmetry": 0.03, "isotope": "2H", "quadrupole_coupling_size_MHz": 0.183, "highest_NQR_line_MHz": 0.139}, "H19": {"Vzz_1e21_V_per_m2": 2.68, "asymmetry": 0.05, "isotope": "2H", "quadrupole_coupling_size_MHz": 0.185, "highest_NQR_line_MHz": 0.141}, "H20": {"Vzz_1e21_V_per_m2": 2.67, "asymmetry": 0.04, "isotope": "2H", "quadrupole_coupling_size_MHz": 0.185, "highest_NQR_line_MHz": 0.14}, "H21": {"Vzz_1e21_V_per_m2": 2.68, "asymmetry": 0.02, "isotope": "2H", "quadrupole_coupling_size_MHz": 0.185, "highest_NQR_line_MHz": 0.14}, "H22": {"Vzz_1e21_V_per_m2": 3.45, "asymmetry": 0.15, "isotope": "2H", "quadrupole_coupling_size_MHz": 0.238, "highest_NQR_line_MHz": 0.188}, "H23": {"Vzz_1e21_V_per_m2": 2.72, "asymmetry": 0.04, "isotope": "2H", "quadrupole_coupling_size_MHz": 0.188, "highest_NQR_line_MHz": 0.143}, "H24": {"Vzz_1e21_V_per_m2": 2.62, "asymmetry": 0.05, "isotope": "2H", "quadrupole_coupling_size_MHz": 0.181, "highest_NQR_line_MHz": 0.138}, "V": {"Vzz_1e21_V_per_m2": -2.26, "asymmetry": 0.69, "Vzz_axis": "at 78° to its shortest bond (to O)", "isotope": "51V", "quadrupole_coupling_size_MHz": 2.85, "highest_NQR_line_MHz": 0.579}, "C1": {"Vzz_1e21_V_per_m2": 2.34, "asymmetry": 0.33}, "C2": {"Vzz_1e21_V_per_m2": 1.07, "asymmetry": 0.72}, "C3": {"Vzz_1e21_V_per_m2": 2.37, "asymmetry": 0.48}, "C4": {"Vzz_1e21_V_per_m2": 2.85, "asymmetry": 0.36}, "C5": {"Vzz_1e21_V_per_m2": 3.85, "asymmetry": 0.54}, "C6": {"Vzz_1e21_V_per_m2": 3.02, "asymmetry": 0.21}, "C7": {"Vzz_1e21_V_per_m2": 2.6, "asymmetry": 0.03}, "C8": {"Vzz_1e21_V_per_m2": 2.66, "asymmetry": 0.12}, "C9": {"Vzz_1e21_V_per_m2": 3.88, "asymmetry": 0.48}, "C10": {"Vzz_1e21_V_per_m2": 1.16, "asymmetry": 0.75}, "C11": {"Vzz_1e21_V_per_m2": 2.66, "asymmetry": 0.35}, "C12": {"Vzz_1e21_V_per_m2": 2.17, "asymmetry": 0.46}, "O1": {"Vzz_1e21_V_per_m2": 10.4, "asymmetry": 0.99, "isotope": "17O", "quadrupole_coupling_size_MHz": 6.46, "highest_NQR_line_MHz": 1.71}, "O2": {"Vzz_1e21_V_per_m2": -12.3, "asymmetry": 0.48, "isotope": "17O", "quadrupole_coupling_size_MHz": 7.62, "highest_NQR_line_MHz": 2.19}, "O3": {"Vzz_1e21_V_per_m2": -11.3, "asymmetry": 0.63, "isotope": "17O", "quadrupole_coupling_size_MHz": 6.98, "highest_NQR_line_MHz": 1.96}, "O4": {"Vzz_1e21_V_per_m2": -13.0, "asymmetry": 0.38, "isotope": "17O", "quadrupole_coupling_size_MHz": 8.05, "highest_NQR_line_MHz": 2.35}, "O5": {"Vzz_1e21_V_per_m2": 10.4, "asymmetry": 0.89, "isotope": "17O", "quadrupole_coupling_size_MHz": 6.44, "highest_NQR_line_MHz": 1.74}, "O6": {"Vzz_1e21_V_per_m2": -4.16, "asymmetry": 0.41, "isotope": "17O", "quadrupole_coupling_size_MHz": 2.58, "highest_NQR_line_MHz": 0.75}, "S1": {"Vzz_1e21_V_per_m2": -25.0, "asymmetry": 0.65, "isotope": "33S", "quadrupole_coupling_size_MHz": 41.9, "highest_NQR_line_MHz": 22.4}, "S2": {"Vzz_1e21_V_per_m2": -26.1, "asymmetry": 0.63, "isotope": "33S", "quadrupole_coupling_size_MHz": 43.7, "highest_NQR_line_MHz": 23.3}}}, "structure": {"cell": {"a": 6.563, "b": 7.524, "c": 8.861, "alpha": 77.9, "beta": 77.37, "gamma": 79.05}, "sites": [["N", "1a", 0.0049, -0.0081, -0.0032], ["N", "1a", -0.0009, 0.1191, 0.2735], ["H", "1a", 0.0563, 0.8269, 0.7195], ["H", "1a", 0.0304, 0.8334, 0.2965], ["H", "1a", 0.055, 0.0267, 0.8777], ["H", "1a", 0.1295, 0.482, 0.388], ["H", "1a", 0.2657, 0.9098, 0.3013], ["H", "1a", 0.2828, 0.8123, 0.0467], ["H", "1a", 0.2953, 0.0516, 0.0157], ["H", "1a", 0.2852, 0.1935, 0.2945], ["H", "1a", 0.2805, 0.4013, 0.7156], ["H", "1a", 0.4337, 0.3913, 0.5217], ["H", "1a", 0.5185, 0.246, 0.6891], ["H", "1a", 0.4463, 0.7677, 0.7489], ["H", "1a", 0.473, 0.437, 0.1668], ["H", "1a", 0.4913, 0.6907, 0.5667], ["H", "1a", 0.6022, 0.5497, 0.7277], ["H", "1a", 0.6458, 0.5203, 0.2175], ["H", "1a", 0.6422, 0.7546, 0.943], ["H", "1a", 0.6933, 0.9795, 0.8573], ["H", "1a", 0.8743, 0.4523, 0.3803], ["H", "1a", 0.8928, 0.1702, 0.5862], ["H", "1a", 0.9658, 0.6139, 0.7972], ["H", "1a", 0.8955, 0.0969, 0.3766], ["H", "1a", 0.9354, 0.3618, 0.6512], ["H", "1a", 0.9792, 0.7082, 0.0563], ["V", "1a", 0.7987, 0.2263, 0.0712], ["C", "1a", 0.0025, 0.2691, 0.5672], ["C", "1a", 0.0291, 0.3774, 0.4002], ["C", "1a", 0.1272, 0.2592, 0.2736], ["C", "1a", 0.1276, 0.9415, 0.2447], ["C", "1a", 0.1516, 0.3852, 0.1144], ["C", "1a", 0.1952, 0.9457, 0.0698], ["C", "1a", 0.3811, 0.3124, 0.6373], ["C", "1a", 0.5603, 0.6902, 0.6681], ["C", "1a", 0.7046, 0.8637, 0.1757], ["C", "1a", 0.7678, 0.8392, 0.8968], ["C", "1a", 0.8777, 0.8397, 0.0326], ["C", "1a", 0.9147, 0.7606, 0.7604], ["O", "1a", 0.0266, 0.3805, 0.0233], ["O", "1a", 0.2835, 0.493, 0.0799], ["O", "1a", 0.61, 0.4009, 0.2085], ["O", "1a", 0.6263, 0.7297, 0.2572], ["O", "1a", 0.6402, 0.0297, 0.1996], ["O", "1a", 0.7076, 0.2876, 0.9116], ["S", "1a", 0.2432, 0.1333, 0.6218], ["S", "1a", 0.7935, 0.7978, 0.5893]], "relaxed_in": "r²SCAN+rVV10", "starting_structure": "a measured one from the Crystallography Open Database"}, "ground_state": {"method": "r²SCAN+rVV10", "program": "dft", "energy_above_hull_meV_per_atom": 116, "magnetic_order": "ferromagnetic", "kind_of_order_is_decided_in_this_method": false}, "notes_on_the_results": {"notes": ["By Löwdin's projections, V's d orbitals hold 3.30 electrons, and dxy + dx²−y² − (dxz + dyz)/2 − dz² is −0.12, with z along the axis of Vzz. These counts move charge from anions to cations, so they compare only between sites with like neighbours, and to about 0.03 electron. A positive imbalance makes Vzz more positive, but uneven p orbitals, which aren't counted, often outweigh it.", "Where the asymmetry is near 1, Vzz's sign and axis say little.", "The remaining notes are on the crystal's structure and ground state.", "Its volume ends 7% smaller than in the measured structure from which it began. The calculation leaves out thermal and zero-point expansion.", "The magnetic order is undecided, since the lowest states are too close to rank with confidence."]}, "run_times": {"this_property": ["r²SCAN+rVV10 single point with electric field gradients (47 atoms, 100 k-points, spin-polarised): 98 s on 16 vCPUs (AMD EPYC).", "r²SCAN+rVV10 single point (47 atoms, 100 k-points, spin-polarised): 1.9 min on 16 vCPUs (AMD EPYC).", "Together these used 56 vCPU-minutes."]}}